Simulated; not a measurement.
{"formula": "CrFeAlB2", "space_group": "Amm2", "property": "orbital make-up of the electronic states", "method": {"name": "r²SCAN, with Löwdin's projections of the states", "program": "our DFT code", "known_error": "In our tests on 61 crystals, our DFT code and VASP agreed within 0.05 eV on a centre and 1 point on a share nine times in ten, but another choice of orbitals often changes a share by 10 to 60% of itself, and typically moves a centre by 0.1 eV, or by 0.3 for an early metal's d and 0.7 for a metal's p."}, "notes": ["Our DFT code projects the states on free atoms' orbitals, made orthogonal by Löwdin's method, and our own script averages over energy, so counts and shares are approximate.", "A shell's centre is the mean energy of the middle 80% of its filled states, over all its element's atoms, and its marks are the means around their 10% and 90% points. Its count includes its share of the bonds, so a formally empty shell has one too.", "Energies are from the Fermi level, and states are counted down to −12 eV, or −17 for Cr 3d, Al 3p and B 2p. A shell may have gaps between its marks, so its centre is a mean and needn't be a level. Weight in a distant band can pull a mark far out, and the centre too.", "Densities of states are of both spins, and are converged to about 5%, except beside narrow peaks and in dips. Those at the Fermi level are averaged over about 0.1 eV, so beside a steep edge they take in its tail.", "The rest of the states lies in shells that aren't named, such as most elements' outer s, or in no orbital, as between the atoms. Most metals' empty p shells aren't projected on, so their neighbours' counts and shares take in part of that weight.", "The remaining notes are on the crystal's structure and ground state.", "r²SCAN puts the magnetic metals Cr, Fe and Co too low in energy beside many of their compounds, so one that has been made can seem unstable, most of all where that element is among its competing phases.", "r²SCAN can give a metal moments that are too large, or that the real one lacks, and can choose the wrong order."], "values": {"filled_shells": {"Cr 3d": {"electrons_per_atom": 5.3, "centre_eV": -2.53, "lower_mark_eV": -6.5, "upper_mark_eV": -0.6}, "Fe 3d": {"electrons_per_atom": 6.9, "centre_eV": -2.61, "lower_mark_eV": -5.4, "upper_mark_eV": -0.7}, "Al 3p": {"electrons_per_atom": 2.1, "centre_eV": -4.63, "lower_mark_eV": -9.4, "upper_mark_eV": -1.9}, "B 2p": {"electrons_per_atom": 2.6, "centre_eV": -5.79, "lower_mark_eV": -10.3, "upper_mark_eV": -2.5}}, "states_at_the_fermi_level_per_eV_per_atom": 0.15, "mean_states_per_eV_per_atom_in_ranges_from_the_fermi_level": {"−1.5 to 0 eV": 0.63, "−0.3 to 0 eV": 0.26, "0 to 0.3 eV": 0.2, "0 to 1.5 eV": 0.44}, "shares_at_the_fermi_level_percent": {"Cr 3d": 56, "Fe 3d": 27, "B 2p": 7, "Al 3p": 7, "the rest": 3}, "states_at_the_fermi_level_per_eV_per_atom_of_its_element": {"Cr 3d": 0.42, "Fe 3d": 0.2, "Al 3p": 0.053, "B 2p": 0.027}}, "structure": {"cell": {"a": 2.926, "b": 2.884, "c": 10.928}, "sites": [["Cr", "2a", 0, 0, 0], ["Fe", "2a", 0, 0, 0.2969], ["Al", "2b", 0.5, 0, 0.6506], ["B", "2b", 0.5, 0, 0.4446], ["B", "2b", 0.5, 0, 0.8553]], "relaxed_in": "r²SCAN", "starting_structure": "a calculated one from the Open Quantum Materials Database"}, "ground_state": {"method": "r²SCAN", "program": "our DFT code", "energy_above_hull_meV_per_atom": 16, "magnetic_order": "ferrimagnetic"}, "notes_on_the_results": {"notes": ["Within 1.5 eV of the Fermi level the density of states, per eV and atom and averaged over about 0.1 eV, is highest (0.93) at −1.15 eV. It stays above half of that from −1.98 to −0.48 eV, which reaches beyond those 1.5 eV. Within 1.5 eV of the Fermi level it is lowest (0.15) at +0.05 eV."]}, "run_times": {"this_property": ["Our DFT code, r²SCAN single point with density of states (5 atoms, 2,028 k-points, 11,638-point k-mesh for the density of states, spin-polarised): 56 s on 16 vCPUs (AMD EPYC)."]}}